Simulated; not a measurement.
{"formula": "MgIn3", "space_group": "P4/mmm", "property": "optical response and colour of a metal", "method": {"name": "r²SCAN", "program": "dft", "known_error": "In our tests on 21 metals, its reflectance near 633 nm missed the measured one by 4 percentage points in the median, but by 19 to 28 in copper, TiN and AuAl₂, and in an earlier test by 38 in VN."}, "notes": ["The spectrum is that of independent particles, without local fields or spin–orbit coupling. The free electrons' damping isn't calculated, but taken as 0.1 eV. The transitions between bands are smeared by 0.1 eV, and their lifetimes, which would smooth peaks and dips, are left out.", "A reflectance is a flat surface's at normal incidence, and the colour is that of its mirror reflection in daylight. They and ε are means over polarisations. The film is free-standing and has that mean ε, and the sunlight is AM1.5G. The sphere is far smaller than the wavelength, and a value for a range is a mean over photon energy.", "The lowest plasmon is taken as the first energy at which ε₁ rises through zero with an ε₂ under 2, or under 5 if that zero is sharp. The strongest peak of energy loss can lie far higher. Over 8 eV ε₁ often grazes zero, so the plasmon can be many eV wide, and another zero could have counted. Its energy hasn't been tested against measurement."], "caution": "The crystal's structure or ground state is in some doubt; see the notes after the results.", "structure": {"cell": {"a": 3.319, "c": 8.905}, "sites": [["Mg", "1a", 0, 0, 0], ["In", "1b", 0, 0, 0.5], ["In", "2h", 0.5, 0.5, 0.2345]], "relaxed_in": "r²SCAN", "starting_structure": "a calculated one from the Alexandria database"}, "values": {"unscreened_plasma_energy_of_free_electrons_eV": 8.59, "least_unscreened_plasma_energy_over_polarisations_eV": 7.78, "polarisation_of_plasmon_and_onset": "across c", "lowest_plasmon_eV": 11.23, "interband_onset_eV": null, "reflectance_percent": {"450 nm": 90, "550 nm": 89, "633 nm": 89, "650 nm": 90}, "permittivity_at_633_nm": {"ε1": -39, "ε2": 16}, "interband_ε2": {"0.5 eV": 175, "0.75 eV": 106, "1 eV": 67, "1.25 eV": 44, "1.5 eV": 30, "2 eV": 14, "3 eV": 4.5, "5 eV": 0.89}, "plasmonic_quality_−ε1/ε2_at_633_nm": 2.5, "colour_CIELAB": {"L*": 96, "a*": 0, "b*": 0, "C*": 0}, "sunlight_absorbed_by_an_opaque_piece_percent": 10, "daylight_through_a_10_nm_film_percent": 15, "width_of_hyperbolic_range_eV": 0.0, "absorption_of_a_small_sphere_in_water_um2_per_um3": {"400 to 700 nm": 3.9, "700 to 1350 nm": 0.95}, "mean_interband_ε2_from_800_to_2500_nm": 77}, "ground_state": {"method": "r²SCAN", "program": "dft", "energy_above_hull_meV_per_atom": 30, "magnetic_order": "none"}, "notes_on_the_results": {"notes": ["The free electrons' plasma energy is 8.59 eV (9.0 across c and 7.8 along c). The plasmon is given for light polarised across c, where the crystal conducts best. With the transitions between bands, the lowest plasmon lies at 11.23 eV, where that polarisation's ε₁ rises through zero and ε₂, with the free electrons' part, is 0.07.", "For light polarised across c, the ε₂ of the transitions between bands is already over 1 at 0.3 eV, the lowest energy that is looked at, so no onset is given. But it falls under 1 higher up. Counting only energies below 5 eV, it stays there longest from 4.63 eV, and that stretch lasts up to 19 eV, as far as is looked. A clear window, in which it stays under 1 just above the plasmon, is looked for only where the plasmon lies under 5 eV.", "At 633 nm, depending on the polarisation, it reflects 90% across c and 87% along c, a contrast of 3 points.", "The absorption of a small sphere of it in water has no strong, clear peak between 0.5 and 5 eV, but rises to 85 μm² per μm³ by 5 eV. The sphere's plasmon needs ε₁ near −3.5 and a small ε₂.", "The remaining notes are on the crystal's structure and ground state.", "Another structure of this formula, one from the Materials Project in space group Pm-3m, lies 15 meV per atom below the crystal."]}, "run_times": {"this_property": ["r²SCAN single point with independent-particle optics (4 atoms, 588 k-points, 147-point k-mesh for the optics, 54 bands, k·p interpolation between the k-points): 31 s on 4 vCPUs (AMD EPYC)."]}}